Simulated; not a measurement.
{"material": "amorphous Hf₇₆Ti₁₃Al₁₁ oxide", "family": "optical oxide films and glasses", "design": {"base": "Hf", "second": "Al", "second_percent": 11, "third": "Ti", "third_percent": 13, "fourth": null, "fourth_percent": 0}, "nominal_atomic_percent": {"Al": 3.74, "Hf": 25.81, "O": 66.04, "Ti": 4.41}, "method": "The learned potential PET-MAD-S 1.6 cooled 6 melts of about 101 atoms (starting temperature 4100 to 4400 K) at 90 to 97 K/ps, with its pressure corrected to DFT's, to 45% of their starting temperature, and then to 300 K in a few ps. r²SCAN+rVV10 then relaxed each glass's atoms and volume at 0 K. Springs kept the hot anions from pairing. So fast a quench leaves more disorder than a real glass has, and the composition may really crystallise or unmix. VASP then calculated the cells in r²SCAN+rVV10 at one k-point, without spin. A cell counts as relaxed if no force is over 0.15 eV/Å. A learned potential proposes how the ions follow a strain or a field, and directions in which it slides are pinned. That can leave one cell's modulus a fifth too high. The moduli are Voigt's averages, an upper bound. Neighbours are counted within 1.32 times the cation's usual distance to its three nearest anions, and their means are over the cations. The mean bond length averages each kind of bond's median. The formation energy is from the elements' crystals and molecules, whose runs had their own cutoff and k-meshes, with no correction. The electrons' responses are plain r²SCAN's. The spectrum is of independent electrons on a finer mesh, with the empty bands raised by HSE06's shift. Tauc's line is fitted where α is 30,000 to 200,000 per cm, and no gap is given where it ends well below the cells' lowest transitions. The index is at 633 nm, from ε∞ in a finite field, with that spectrum's dispersion.", "check_against_measurements": {"summary": "Against measurements on dense films and bulk glasses of oxides and oxynitrides, this method's mean error, and its root-mean-square error in a change, were: density 1% low and 5% (45 cases); Young's modulus 18% low and 21% (29 cases); index 1% high and 3% (34 cases); dielectric constant κ 3% low and 37% (76 cases); Tauc gap 13% low and 23% (31 cases, and 1 with no value). Over amorphous materials of all sorts, they were 1% high and 2% for 50 bond lengths, and 1% high and 13% for 53 coordination numbers. No formation energy or thermal conductivity was compared.", "properties": {"density": {"bar": "met", "least_change_taken_as_resolved": "12%"}, "Young's modulus": {"bar": "missed, with an error in a change of 21% (23% among films), against a bar of 11% and 64% for predicting no change", "least_change_taken_as_resolved": "26%"}, "refractive index": {"bar": "missed, with an error in a change of 4.1% among films, against a bar of 3.5% and 19% for predicting no change", "least_change_taken_as_resolved": "7%"}, "dielectric constant κ": {"bar": "missed, with an error in a change of 37% (45% among films), against a bar of 15% and 90% for predicting no change", "least_change_taken_as_resolved": "57%"}, "Tauc gap": {"bar": "missed, with an error in a change of 23%, against a bar of 9% and 39% for predicting no change", "least_change_taken_as_resolved": "26%"}, "mean bond length": {"bar": "missed, with an error in a change of 2.7% among films, against a bar of 2% and 22% for predicting no change", "least_change_taken_as_resolved": "4%"}, "mean coordination number": {"bar": "missed, with an error in a change of 13% (15% among films), against a bar of 10% and 69% for predicting no change", "least_change_taken_as_resolved": "17%"}}}, "density_g_per_cm3": {"mean": 8.298, "standard_error": 0.096, "cells": 6}, "youngs_modulus_gpa": {"mean": 151.361, "standard_error": 6.039, "cells": 6}, "refractive_index": {"mean": 2.091, "standard_error": 0.014, "cells": 4}, "static_dielectric_constant": {"mean": 19.2, "standard_error": 1.748, "cells": 4}, "tauc_gap_ev": {"mean": 4.376, "standard_error": 0.153, "cells": 4}, "mean_coordination": {"mean": 6.137, "standard_error": 0.049, "cells": 6}, "mean_bond_length_angstrom": {"mean": 2.059, "standard_error": 0.004, "cells": 6}, "formation_energy_ev_per_atom": {"mean": -3.633, "standard_error": 0.005, "cells": 6}, "reuss_lower_bound_on_youngs_modulus_gpa": 140.429, "neighbours": {"Al": {"O": {"number": 4.682, "median_distance_angstrom": 1.813}}, "Hf": {"O": {"number": 6.449, "median_distance_angstrom": 2.104}}, "O": {"Al": {"number": 0.258, "median_distance_angstrom": 1.813}, "Hf": {"number": 2.521, "median_distance_angstrom": 2.104}, "Ti": {"number": 0.373, "median_distance_angstrom": 1.928}}, "Ti": {"O": {"number": 5.519, "median_distance_angstrom": 1.928}}}, "spectrum": {"note": "Near and below the gap it includes the defect states that so fast a quench leaves.", "photon_energy_ev": [3.4, 3.9, 4.4, 4.9, 5.4, 5.9, 6.4, 6.9, 7.4], "epsilon_2": [0.0, 0.0, 0.029, 0.188, 0.617, 1.274, 1.658, 2.461, 3.634]}, "notes_on_the_results": {"remarks": ["HSE06's highest filled and lowest empty levels at Γ, which may be a defect's, lie 4.95, 4.66, 4.05, 4.47 eV apart in the cells. It puts the six levels on each side of the gap 1.25 eV further apart, on average, than r²SCAN does.", "Tauc's line is fitted to the cells' mean r²SCAN spectrum of independent electrons, raised by that much, where α is 30,000 to 200,000 cm⁻¹. α first reaches 10,000 cm⁻¹ at 4.75 eV and 100,000 cm⁻¹ at 5.60 eV.", "The cells' own indices are 2.049, 2.110, 2.110, 2.093, and those cells' mean density is 8.248 g/cm³."]}, "run_times": ["melt and quench on the learned potential PET-MAD-S 1.6 (with VASP's single points, to correct its pressure), 6 runs (98 to 103 atoms): 4,903 to 10,305 s each on 4 vCPUs (AMD EPYC).", "r²SCAN+rVV10 relaxation in VASP, 6 runs (98 to 103 atoms): 448 to 1,556 s each on 16 vCPUs (AMD EPYC, Intel Xeon).", "r²SCAN response to a field in VASP, 4 runs (100 to 103 atoms): 816 to 2,543 s each on 16 vCPUs (AMD EPYC, Intel Xeon).", "r²SCAN+rVV10 force constants in VASP, 4 runs (100 to 103 atoms): 657 to 1,148 s each on 16 vCPUs (AMD EPYC, Intel Xeon).", "r²SCAN+rVV10 elastic constants in VASP, 6 runs (98 to 103 atoms): 1,079 to 3,496 s each on 16 vCPUs (AMD EPYC, Intel Xeon).", "HSE06 levels in VASP, 4 runs (100 to 103 atoms): 155 to 318 s each on 16 vCPUs (AMD EPYC, Intel Xeon).", "r²SCAN optical spectrum in VASP, 4 runs (100 to 103 atoms): 604 to 1,059 s each on 16 vCPUs (AMD EPYC)."]}